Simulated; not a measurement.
{"formula": "CaCuZnAl", "space_group": "R3m", "property": "Bader charges", "method": {"name": "r²SCAN, with Bader's analysis of the density", "program": "our DFT code", "known_error": "In our tests on over 100 crystals, our DFT code's and VASP's mean charges of an element differed by 0.01 e in the median, and by about 0.3 e at most, in perchlorates, where our DFT code's match a calculation with all the electrons."}, "notes": ["A Bader charge is not an oxidation state: in a salt it's usually smaller, and in an alloy it also counts how the atoms share the space.", "Our own script averages the atoms' charges, and gives any maximum of the density on a bond between two like atoms of a non-metal or metalloid to those atoms.", "Electrons between the atoms, as in an electride, count as an atom's unless the density has a maximum there."], "values": {"mean_charges_e": {"Ca": 1.4, "Cu": -1.47, "Zn": -0.93, "Al": 1.0}, "mean_basin_volumes_Å3": {"Ca": 15.5, "Cu": 24.7, "Zn": 24.7, "Al": 15.3}}, "structure": {"cell": {"a": 4.258, "c": 15.322}, "sites": [["Ca", "3a", 0, 0, 0], ["Cu", "3a", 0, 0, 0.1904], ["Zn", "3a", 0, 0, 0.8021], ["Al", "3a", 0, 0, 0.5153]], "relaxed_in": "r²SCAN", "starting_structure": "a calculated one from the Alexandria database"}, "ground_state": {"method": "r²SCAN", "program": "our DFT code", "energy_above_hull_meV_per_atom": 45, "magnetic_order": "none"}, "run_times": {"this_property": ["Our DFT code, r²SCAN single point with Bader charges (4 atoms, 3,125 k-points): 34 s on 4 vCPUs (AMD EPYC)."]}}